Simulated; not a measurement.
{"formula": "CeAg2HgCl8", "space_group": "P2/m", "property": "refractive index and optical absorption", "method": {"name": "r²SCAN+rVV10 by independent particles, moved to HSE06's gap, without excitons, local fields, phonons or spin–orbit coupling", "program": "dft", "known_error": "In our tests on 54 crystals with direct gaps over 1.2 eV, it missed the refractive index measured below the gap by 3% on average, while Abbe numbers were about a quarter too high, and absorption near the edge was often only half the measured."}, "notes": ["The onsets share the error of HSE06's gap. In our three tests on gaps that end in an empty f level, HSE06 without spin–orbit coupling lay 0 to 1.1 eV above the measured optical gap.", "The remaining notes are on the crystal's structure and ground state.", "r²SCAN+rVV10 puts Cu's and Ag's filled d levels too high, so such a compound's gap is typically 1 to 2 eV too narrow, and can close.", "With spin–orbit coupling a gap in r²SCAN+rVV10 is usually too narrow, so it needn't be nearer the real one than the gap without."], "caution": "Some of these results are doubtful; see the notes after them.", "values": {"refractive_index_at_long_wavelengths": 2.13, "electronic_permittivity": 4.54, "refractive_index_at_589_nm": 2.61, "refractive_index_at_589_nm_by_polarisation": {"along b": 2.37, "at 41° from a": 2.54, "at 44° from c": 2.9}, "birefringence_at_long_wavelengths": 0.152, "birefringence_at_589_nm": 0.532, "abbe_number": null, "onset_of_direct_absorption_at_1_per_μm_eV": 2.11, "onset_above_band_gap_eV": 0.15, "onset_of_direct_absorption_at_10_per_μm_eV": 2.32, "direct_absorption_at_589_nm_per_μm": 0.94, "efficiency_of_an_ideal_solar_cell_0.5_μm_thick_by_direct_absorption_percent": 20.1}, "structure": {"cell": {"a": 6.03, "b": 8.276, "c": 6.262, "beta": 93.3}, "sites": [["Ag", "2i", 0, 0.2591, 0], ["Ce", "1g", 0.5, 0, 0.5], ["Hg", "1h", 0.5, 0.5, 0.5], ["Cl", "2m", 0.2383, 0, 0.1548], ["Cl", "2n", 0.2478, 0.5, 0.1813], ["Cl", "4o", 0.2571, 0.2315, 0.6647]], "relaxed_in": "r²SCAN+rVV10", "starting_structure": "a calculated one from the Alexandria database"}, "ground_state": {"method": "r²SCAN+rVV10", "program": "dft", "energy_above_hull_meV_per_atom": 26, "magnetic_order": "none"}, "notes_on_the_results": {"notes": ["Every transition is moved up by 1.19 eV, which makes the least direct gap 1.98 eV, as in HSE06. The band gap in HSE06 is 1.95 eV, and without phonons nothing is absorbed between the two.", "The transition across r²SCAN+rVV10's least direct gap, at Γ, is forbidden or nearly so: its Kane energy 2|p|²/m is under 0.01 eV. The first transition at that point whose mean Kane energy is 1 eV or more lies 2.90 eV higher.", "Some polarisation reaches 1 per μm at 1.99 eV, and at 2.17 eV all of them do, a spread of 0.18 eV. The first polarisation lies along b and the last at 42° from c, 90° apart. In between, the strongest absorption falls back to 1.0 per μm, at 2.09 eV.", "Up to 9 eV, the mean ε₂, smoothed by 0.1 eV, has peaks of 4.1 at 2.6 eV, 2.7 at 4.3 eV, 2.8 at 6.0 eV and 3.8 at 8.5 eV.", "Light of 589 nm lies above the direct gap, so the index there is the real part of a complex one, which we haven't tested and which can change fast with the wavelength. The mean index rises by 0.0420 from 656 to 486 nm, for an Abbe number of 38.6, which doesn't count, since the crystal absorbs at or near those wavelengths.", "Sunlight (AM1.5G) offers 15.6 mA/cm² above the band gap of 1.95 eV, of which a film 500 nm thick on a mirror, with no reflection at its front, absorbs 13.2. With only the radiative loss of a perfect absorber with that gap, a film's efficiency would be 20.1%. That is as uncertain as the absorption near the edge.", "The shift exceeds the gap that it corrects, so the strength of the absorption near the edge is uncertain. If p, d or f levels of Hg form a band edge, spin–orbit coupling mixes them, which can brighten a weak or forbidden transition, though not one that parity forbids, and can shrink the spread between polarisations. r²SCAN+rVV10 misplaces the f levels of Ce, so the transitions from or to them are unreliable.", "Spin–orbit coupling, which is left out, narrows the least direct gap by 0.15 eV, and may move the onsets by as much."]}, "run_times": {"this_property": ["HSE06 single point with band energies (12 atoms, 60 k-points, bands at 8 k-points): 6.2 min on 16 vCPUs (Intel Xeon).", "r²SCAN+rVV10 single point with independent-particle optics (12 atoms, 108 k-points, 132 bands, k·p interpolation between the k-points): 57 s on 16 vCPUs (Intel Xeon).", "r²SCAN+rVV10 single point with independent-particle optics (12 atoms, 108 k-points, 1 k-point for the optics, 31 empty bands): 30 s on 16 vCPUs (Intel Xeon).", "Together these used 2.0 vCPU-hours."]}}